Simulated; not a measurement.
{"material": "amorphous Si₇₂Al₂₈ oxynitride with 37% N", "family": "silicate glasses and oxynitrides", "design": {"base": "Si", "second": "Al", "second_percent": 28, "third": null, "third_percent": 0, "fourth": null, "fourth_percent": 0, "nitrogen": 37}, "nominal_atomic_percent": {"Al": 10.9, "N": 22.6, "O": 38.48, "Si": 28.02}, "method": "One cell of this glass, which learned potentials quenched from the melt and DFT then relaxed. One cell's values scatter about the glass's. Springs kept the hot anions from pairing. So fast a quench leaves more disorder than a real glass has, and the composition may really crystallise or unmix. VASP then calculated the cells in r²SCAN+rVV10 at one k-point, without spin. A learned potential proposes how the ions follow a strain or a field, and directions in which it slides are pinned. That can leave one cell's modulus a fifth too high. The moduli are Voigt's averages, an upper bound. Neighbours are counted within 1.32 times the cation's usual distance to its three nearest anions, and their means are over the cations. The mean bond length averages each kind of bond's median. The formation energy is from the elements' crystals and molecules, with no correction. The electrons' responses are plain r²SCAN's. The spectrum is of independent electrons on a finer mesh, with the empty bands raised by HSE06's shift. Tauc's line is fitted where α is 30,000 to 200,000 per cm, and no gap is given where it ends well below the cells' lowest transitions. The index is at 633 nm, from ε∞ in a finite field, with that spectrum's dispersion.", "check_against_measurements": {"summary": "Against measurements on dense films and bulk glasses of oxides and oxynitrides, this method's mean error, and its root-mean-square error in a change, were: density 1% low and 5% (45 cases); Young's modulus 18% low and 21% (29 cases); index 1% high and 3% (34 cases); dielectric constant κ 3% low and 37% (76 cases); Tauc gap 13% low and 23% (31 cases, and 1 with no value). Over amorphous materials of all sorts, they were 1% high and 2% for 50 bond lengths, and 1% high and 13% for 53 coordination numbers. No formation energy or thermal conductivity was compared.", "properties": {"density": {"bar": "met", "least_change_taken_as_resolved": "12%"}, "Young's modulus": {"bar": "missed, with an error in a change of 21% (23% among films), against a bar of 11% and 64% for predicting no change", "least_change_taken_as_resolved": "26%"}, "refractive index": {"bar": "missed, with an error in a change of 4.1% among films, against a bar of 3.5% and 19% for predicting no change", "least_change_taken_as_resolved": "7%"}, "dielectric constant κ": {"bar": "missed, with an error in a change of 37% (45% among films), against a bar of 15% and 90% for predicting no change", "least_change_taken_as_resolved": "45%"}, "Tauc gap": {"bar": "missed, with an error in a change of 23%, against a bar of 9% and 39% for predicting no change", "least_change_taken_as_resolved": "26%"}, "mean bond length": {"bar": "missed, with an error in a change of 2.7% among films, against a bar of 2% and 22% for predicting no change", "least_change_taken_as_resolved": "4%"}, "mean coordination number": {"bar": "missed, with an error in a change of 13% (15% among films), against a bar of 10% and 69% for predicting no change", "least_change_taken_as_resolved": "17%"}}}, "atoms_in_the_cell": {"Al": 11, "N": 23, "O": 40, "Si": 29}, "density_g_per_cm3": 2.839, "youngs_modulus_gpa": 160.243, "mean_coordination": 4.05, "mean_bond_length_angstrom": 1.718, "formation_energy_ev_per_atom": -2.25, "bulk_modulus_gpa": 99.89, "shear_modulus_gpa": 65.0, "failures": [], "structure_from_the_learned_potential": {"cubic_cell_side_angstrom": 10.687, "positions_angstrom": {"Al": [[0.026, 0.282, 0.318], [4.083, 3.936, 5.111], [1.922, 7.832, 2.006], [1.198, 2.617, 8.831], [5.361, 9.122, 5.536], [10.618, 5.9, 0.121], [9.459, 4.38, 5.396], [6.602, 4.607, 6.728], [3.293, 3.568, 0.638], [9.209, 1.649, 2.667], [1.507, 2.163, 6.297]], "N": [[10.03, 1.82, 0.958], [4.016, 10.194, 9.377], [0.152, 1.703, 3.607], [4.258, 10.108, 1.392], [4.521, 4.814, 1.383], [2.825, 7.819, 8.373], [10.263, 4.545, 1.438], [5.452, 3.815, 3.884], [1.876, 2.871, 2.127], [4.804, 4.084, 6.759], [10.517, 9.605, 4.067], [8.196, 0.114, 3.108], [1.84, 0.407, 0.435], [10.117, 10.039, 9.513], [2.328, 8.4, 0.347], [9.336, 5.593, 6.744], [0.582, 8.974, 6.969], [3.093, 8.178, 3.318], [6.544, 5.862, 9.941], [5.263, 10.008, 3.941], [8.137, 3.167, 2.866], [2.458, 0.185, 3.17], [4.199, 3.915, 9.658]], "O": [[3.882, 1.909, 1.133], [2.586, 2.729, 7.71], [9.502, 5.406, 3.961], [9.392, 5.386, 9.459], [2.59, 2.899, 4.907], [6.833, 10.538, 8.301], [1.502, 3.192, 10.445], [5.988, 0.959, 10.431], [5.602, 8.183, 8.918], [6.037, 6.397, 3.193], [6.735, 1.593, 4.714], [7.02, 9.493, 5.861], [10.225, 7.51, 10.574], [8.021, 5.813, 1.668], [8.189, 8.114, 7.729], [0.259, 3.32, 5.509], [0.538, 6.863, 2.3], [1.4, 0.544, 5.645], [4.989, 1.764, 8.118], [6.054, 1.284, 2.321], [7.72, 3.814, 5.447], [9.136, 7.862, 5.422], [4.117, 6.609, 10.221], [7.929, 3.737, 0.152], [7.4, 4.021, 8.196], [2.105, 7.081, 5.715], [8.225, 8.102, 2.807], [0.159, 3.785, 8.154], [9.264, 10.287, 6.823], [6.183, 7.737, 1.055], [9.797, 9.601, 1.298], [1.637, 5.88, 10.42], [0.619, 1.134, 7.987], [7.864, 8.519, 10.204], [4.462, 9.612, 6.942], [0.793, 6.392, 7.968], [6.888, 6.302, 6.322], [3.687, 5.553, 4.084], [4.694, 7.543, 5.41], [1.234, 4.718, 3.627]], "Si": [[6.962, 3.106, 4.134], [9.405, 8.821, 10.448], [0.479, 3.033, 1.077], [7.768, 4.725, 9.56], [9.13, 9.452, 2.887], [3.381, 7.132, 4.661], [1.227, 3.094, 3.892], [4.206, 8.855, 8.318], [3.086, 9.915, 0.117], [2.443, 1.238, 1.807], [4.219, 3.213, 8.09], [10.127, 9.096, 5.67], [6.506, 7.594, 10.129], [10.314, 5.27, 8.01], [5.443, 0.492, 8.968], [10.631, 10.31, 7.941], [0.97, 0.305, 4.11], [8.327, 6.943, 6.543], [7.12, 7.064, 2.205], [5.17, 0.839, 1.104], [4.99, 5.157, 2.967], [8.453, 4.238, 1.61], [7.689, 9.627, 7.285], [6.565, 0.403, 3.61], [3.842, 9.742, 3.045], [4.958, 5.247, 10.432], [2.613, 7.103, 9.961], [0.018, 5.484, 2.944], [1.61, 7.586, 7.202]]}}, "structure_relaxed_by_dft": {"cubic_cell_side_angstrom": 10.664, "positions_angstrom": {"Al": [[0.021, 0.286, 0.313], [4.067, 3.926, 5.099], [1.898, 7.83, 1.991], [1.197, 2.616, 8.814], [5.355, 9.082, 5.523], [10.594, 5.88, 0.114], [9.424, 4.357, 5.385], [6.579, 4.601, 6.714], [3.277, 3.567, 0.635], [9.19, 1.635, 2.659], [1.498, 2.148, 6.295]], "N": [[10.0, 1.826, 0.946], [4.023, 10.174, 9.349], [0.159, 1.693, 3.591], [4.254, 10.095, 1.383], [4.498, 4.81, 1.381], [2.831, 7.796, 8.345], [10.237, 4.54, 1.443], [5.433, 3.801, 3.872], [1.876, 2.868, 2.125], [4.785, 4.093, 6.743], [10.51, 9.573, 4.048], [8.187, 0.102, 3.113], [1.835, 0.416, 0.427], [10.089, 10.018, 9.489], [2.311, 8.396, 0.333], [9.312, 5.578, 6.727], [0.589, 8.955, 6.956], [3.085, 8.157, 3.298], [6.534, 5.848, 9.914], [5.263, 9.969, 3.93], [8.12, 3.152, 2.868], [2.466, 0.185, 3.167], [4.188, 3.907, 9.638]], "O": [[3.882, 1.915, 1.123], [2.584, 2.716, 7.7], [9.46, 5.399, 3.96], [9.368, 5.36, 9.441], [2.584, 2.887, 4.902], [6.84, 10.527, 8.278], [1.508, 3.197, 10.422], [5.994, 0.972, 10.409], [5.603, 8.165, 8.877], [6.02, 6.384, 3.205], [6.716, 1.58, 4.722], [7.014, 9.449, 5.844], [10.178, 7.484, 10.564], [7.988, 5.792, 1.661], [8.198, 8.099, 7.722], [0.248, 3.301, 5.493], [0.51, 6.877, 2.322], [1.403, 0.531, 5.636], [4.991, 1.772, 8.093], [6.05, 1.279, 2.328], [7.69, 3.807, 5.441], [9.126, 7.844, 5.404], [4.122, 6.61, 10.205], [7.904, 3.715, 0.153], [7.373, 3.994, 8.174], [2.077, 7.052, 5.693], [8.21, 8.074, 2.8], [0.156, 3.772, 8.127], [9.25, 10.274, 6.795], [6.151, 7.715, 1.058], [9.779, 9.587, 1.294], [1.643, 5.871, 10.425], [0.613, 1.144, 7.961], [7.827, 8.522, 10.196], [4.463, 9.605, 6.915], [0.785, 6.385, 7.97], [6.867, 6.297, 6.31], [3.668, 5.534, 4.075], [4.662, 7.517, 5.408], [1.22, 4.712, 3.617]], "Si": [[6.939, 3.091, 4.13], [9.376, 8.805, 10.426], [0.48, 3.029, 1.074], [7.747, 4.704, 9.535], [9.12, 9.419, 2.883], [3.356, 7.111, 4.641], [1.225, 3.088, 3.888], [4.206, 8.837, 8.287], [3.082, 9.903, 0.105], [2.447, 1.233, 1.802], [4.211, 3.215, 8.067], [10.123, 9.073, 5.65], [6.482, 7.577, 10.107], [10.288, 5.258, 7.988], [5.449, 0.502, 8.944], [10.611, 10.289, 7.92], [0.978, 0.298, 4.097], [8.313, 6.929, 6.525], [7.095, 7.046, 2.206], [5.171, 0.845, 1.104], [4.972, 5.146, 2.963], [8.427, 4.22, 1.61], [7.688, 9.607, 7.265], [6.562, 0.389, 3.614], [3.842, 9.718, 3.035], [4.948, 5.235, 10.41], [2.615, 7.094, 9.939], [0.001, 5.486, 2.945], [1.609, 7.566, 7.187]]}}, "run_times": ["melt and quench on the learned potential PET-MAD-S 1.6 (with VASP's single points, to correct its pressure), 6 runs (100 to 103 atoms): 5,505 to 6,876 s each on 4 vCPUs (AMD EPYC).", "r²SCAN+rVV10 relaxation in VASP, 6 runs (100 to 103 atoms): 153 to 367 s each on 16 vCPUs (AMD EPYC, Intel Xeon).", "r²SCAN response to a field in VASP, 4 runs (100 to 103 atoms): 836 to 1,394 s each on 16 vCPUs (AMD EPYC, Intel Xeon).", "r²SCAN+rVV10 force constants in VASP, 4 runs (100 to 103 atoms): 413 to 559 s each on 16 vCPUs (AMD EPYC, Intel Xeon).", "r²SCAN+rVV10 elastic constants in VASP, 6 runs (100 to 103 atoms): 532 to 1,038 s each on 16 vCPUs (AMD EPYC, Intel Xeon).", "HSE06 levels in VASP, 4 runs (100 to 103 atoms): 114 to 431 s each on 16 vCPUs (AMD EPYC, Intel Xeon).", "r²SCAN optical spectrum in VASP, 4 runs (100 to 103 atoms): 295 to 747 s each on 16 vCPUs (AMD EPYC, Intel Xeon)."]}